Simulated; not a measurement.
{"material": "amorphous Sb₃₀P₈Te₆₂", "family": "selector and phase-change alloys", "design": {"base": "Te", "second": "P", "second_percent": 8, "third": "Sb", "third_percent": 30, "fourth": null, "fourth_percent": 0}, "nominal_atomic_percent": {"P": 8.0, "Sb": 30.0, "Te": 62.0}, "method": "A learned potential (a NEP) cooled 6 melts of about 100 atoms (starting temperature 1200 K) at 0.7 to 6.3 K/ps, under 0.3 GPa, and another, PET-MAD, annealed them. r²SCAN+rVV10 then relaxed each glass's atoms and volume at 0 K. The melts were cooled under a load, which was chosen to bring six trial glasses near their measured densities. So fast a quench leaves more disorder than a real glass has, and the composition may really crystallise or unmix. The cells were relaxed in r²SCAN+rVV10 at one k-point, without spin, first by VASP and then more tightly by our DFT code, which moved a cell's atoms by up to 1.61 Å. The density, the neighbours, the spectrum and HSE06's levels are our DFT code's, of the cells as it left them. The moduli, the formation energy and any dielectric constant are VASP's, of the cells as VASP had left them. A cell counts as relaxed if no force is over 0.15 eV/Å. A learned potential proposes how the ions follow a strain or a field, and directions in which it slides are pinned. That can leave one cell's modulus a fifth too high. The moduli are Voigt's averages, an upper bound. Neighbours are counted within 0.4 Å of the sum of their covalent radii but not across four-membered rings, and their means are over the atoms. The mean bond length averages each kind of bond's median. The formation energy is from the elements' crystals and molecules, whose runs had their own cutoff and k-meshes, with no correction. The electrons' responses are plain r²SCAN's. The spectrum is our DFT code's, of independent electrons on a 2×2×2 mesh, with the empty bands raised by HSE06's shift. Tauc's line is fitted where α is 100,000 to 400,000 per cm. The index is at 1550 nm, from that spectrum alone. The index leaves out the defects' absorption, below the Tauc gap or under 0.25 eV in r²SCAN. A nearly gapless cell's index can be a fifth from the others'. The gap between a cell's HSE06 levels is left out where its gap at Γ in r²SCAN+rVV10 is under 0.25 eV, as such a cell may have a lower state with spin.", "check_against_measurements": {"summary": "Against measurements on chalcogenide films and glasses, this method's mean error, and its root-mean-square error in a change, were: density 3% low and 4% (32 cases, and 1 with no value); Young's modulus 14% low and 20% (32 cases); index 7% high and 11% (18 cases); dielectric constant κ 4% high and 24% (8 cases, and 2 with no value); Tauc gap 22% low and 29% (27 cases). Over amorphous materials of all sorts, they were 1% high and 2% for 50 bond lengths, and 1% high and 13% for 53 coordination numbers. Between like materials the Tauc gap did no better than predicting no change. There were too few cases to judge dielectric constant κ. No formation energy or thermal conductivity was compared. The check didn't have our DFT code's relaxation, spectra and levels, so the errors with those are untested.", "properties": {"density": {"bar": "met", "least_change_taken_as_resolved": "10%"}, "Young's modulus": {"bar": "missed, with an error in a change of 20%, against a bar of 13% and 44% for predicting no change", "least_change_taken_as_resolved": "22%"}, "refractive index": {"bar": "missed, with an error in a change of 11%, against a bar of 3.5% and 22% for predicting no change", "least_change_taken_as_resolved": "13%"}, "mean bond length": {"bar": "missed, with an error in a change of 2.7% among films, against a bar of 2% and 22% for predicting no change", "least_change_taken_as_resolved": "4%"}, "mean coordination number": {"bar": "missed, with an error in a change of 13% (15% among films), against a bar of 10% and 69% for predicting no change", "least_change_taken_as_resolved": "17%"}}, "failed": {"Tauc gap, between like materials": "an error in a change of 29%, against a bar of 9% and 24% for predicting no change"}}, "caution": "Some of these results are doubtful; see the notes after them.", "density_g_per_cm3": {"mean": 5.696, "standard_error": 0.017, "cells": 5}, "youngs_modulus_gpa": null, "refractive_index": {"mean": 4.831, "standard_error": 0.058, "cells": 5}, "tauc_gap_ev": {"mean": 0.631, "standard_error": 0.02, "cells": 5}, "mean_coordination": {"mean": 2.636, "standard_error": 0.032, "cells": 5}, "mean_bond_length_angstrom": {"mean": 2.824, "standard_error": 0.004, "cells": 5}, "formation_energy_ev_per_atom": {"mean": 0.046, "standard_error": 0.004, "cells": 5}, "reuss_lower_bound_on_youngs_modulus_gpa": null, "neighbours": {"P": {"P": {"number": 1.55, "median_distance_angstrom": 2.234}, "Sb": {"number": 0.55, "median_distance_angstrom": 2.664}, "Te": {"number": 1.025, "median_distance_angstrom": 2.524}}, "Sb": {"P": {"number": 0.147, "median_distance_angstrom": 2.664}, "Sb": {"number": 0.067, "median_distance_angstrom": 2.905}, "Te": {"number": 3.173, "median_distance_angstrom": 2.89}}, "Te": {"P": {"number": 0.132, "median_distance_angstrom": 2.524}, "Sb": {"number": 1.535, "median_distance_angstrom": 2.89}, "Te": {"number": 0.542, "median_distance_angstrom": 2.851}}}, "spectrum": {"note": "Near and below the gap it includes the defect states that so fast a quench leaves. There one cell's transition can dominate, and so coarse a mesh can exaggerate it.", "photon_energy_ev": [0.1, 0.6, 1.1, 1.6, 2.1, 2.6, 3.1, 3.6], "epsilon_2": [0.0, 12.039, 8.959, 17.454, 22.701, 22.473, 18.87, 14.732]}, "each_cells_hse06_gap_between_levels_at_gamma_ev": [null, null, null, null, null], "hse06_shift_of_the_spectrum_ev": 0.232, "each_cells_refractive_index": [4.934, 4.718, 4.807, 5.015, 4.699], "notes_on_the_results": {"why_null": "Values of youngs_modulus_gpa and reuss_lower_bound_on_youngs_modulus_gpa that aren't known to be sound are left out.", "remarks": ["3 of the 6 melts showed Bragg peaks at first, and ended amorphous only when cooled again, faster.", "1 of the 6 melts ended with crystallites or stacked layers, and is left out.", "Cell 1 gave no response to a field. As VASP had left it, its gap in r²SCAN is under 0.25 eV, which is too narrow for a finite field.", "Cell 2 gave no response to a field. As VASP had left it, its gap in r²SCAN is under 0.25 eV, which is too narrow for a finite field.", "Cell 4 gave no response to a field. As VASP had left it, its gap in r²SCAN is under 0.25 eV, which is too narrow for a finite field.", "HSE06's highest filled and lowest empty levels at Γ may be a defect's.", "HSE06's shift is how much further apart it puts the six levels on each side of the gap, on average, than r²SCAN does.", "Tauc's line is fitted to the cells' mean r²SCAN spectrum of independent electrons, raised by HSE06's shift, where α is 100,000 to 400,000 cm⁻¹.", "The cells that have a spectrum have a mean density of 5.696 g/cm³.", "These cells' mean spectrum absorbs at the index's wavelength (α is about 60,000 cm⁻¹), so that figure is the real part."]}, "run_times": ["melt and quench on a learned NEP in LAMMPS, and an anneal on PET-MAD-S 1.6, 6 runs (100 atoms): 720 to 1,008 s each on 4 vCPUs (Intel Xeon).", "r²SCAN+rVV10 relaxation in our DFT code, 5 runs (100 atoms): 96 to 173 s each on 8 vCPUs (AMD EPYC, Intel Xeon).", "r²SCAN optical spectrum and HSE06 levels in our DFT code, 5 runs (100 atoms): 120 to 291 s each on 16 vCPUs (AMD EPYC, Intel Xeon)."]}